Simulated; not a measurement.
{"formula": "V6GaAl", "space_group": "Amm2", "property": "Bader charges", "method": {"name": "r²SCAN, with Bader's analysis of the density", "program": "our DFT code", "known_error": "In our tests on over 100 crystals, our DFT code's and VASP's mean charges of an element differed by 0.01 e in the median, and by about 0.3 e at most, in perchlorates, where our DFT code's match a calculation with all the electrons."}, "notes": ["A Bader charge is not an oxidation state: in a salt it's usually smaller, and in an alloy it also counts how the atoms share the space.", "Our own script averages the atoms' charges, and gives any maximum of the density on a bond between two like atoms of a non-metal or metalloid to those atoms.", "Electrons between the atoms, as in an electride, count as an atom's unless the density has a maximum there.", "The remaining notes are on the crystal's structure and ground state.", "r²SCAN can give a metal moments that are too large, or that the real one lacks, and can choose the wrong order."], "structure": {"cell": {"a": 4.286, "b": 5.798, "c": 8.82}, "sites": [["V", "2a", 0, 0, 0], ["V", "2b", 0.5, 0, 0.2656], ["V", "4d", 0, 0.2519, 0.7427], ["V", "4e", 0.5, 0.2507, 0.5254], ["Ga", "2a", 0, 0, 0.4849], ["Al", "2b", 0.5, 0, 0.7848]], "relaxed_in": "r²SCAN", "starting_structure": "a calculated one from the Alexandria database"}, "values": {"mean_charges_e": {"V": 0.24, "Ga": -1.07, "Al": -0.35}, "mean_basin_volumes_Å3": {"V": 12.9, "Ga": 17.4, "Al": 14.8}}, "ground_state": {"method": "r²SCAN", "program": "our DFT code", "energy_above_hull_meV_per_atom": 56, "magnetic_order": "antiferromagnetic"}, "run_times": {"this_property": ["Our DFT code, r²SCAN single point with Bader charges (8 atoms, 768 k-points, spin-polarised): 1.7 min on 16 vCPUs (AMD EPYC)."]}}